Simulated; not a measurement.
{"formula": "Sr2Au3GaSn4", "space_group": "P-4m2", "property": "orbital make-up of the electronic states", "method": {"name": "r²SCAN, with Löwdin's projections of the states", "program": "our DFT code", "known_error": "In our tests on 61 crystals, our DFT code and VASP agreed within 0.05 eV on a centre and 1 point on a share nine times in ten, but another choice of orbitals often changes a share by 10 to 60% of itself, and typically moves a centre by 0.1 eV, or by 0.3 for an early metal's d and 0.7 for a metal's p."}, "notes": ["Our DFT code projects the states on free atoms' orbitals, made orthogonal by Löwdin's method, and our own script averages over energy, so counts and shares are approximate.", "A shell's centre is the mean energy of the middle 80% of its filled states, over all its element's atoms, and its marks are the means around their 10% and 90% points. Its count includes its share of the bonds, so a formally empty shell has one too.", "Energies are from the Fermi level, and states are counted down to −12 eV, or −17 for Ga 4s, Ga 4p, Sn 5s and Sn 5p. A shell may have gaps between its marks, so its centre is a mean and needn't be a level. Weight in a distant band can pull a mark far out, and the centre too.", "Densities of states are of both spins, and are converged to about 5%, except beside narrow peaks and in dips. Those at the Fermi level are averaged over about 0.1 eV, so beside a steep edge they take in its tail.", "The rest of the states lies in shells that aren't named, such as most elements' outer s, or in no orbital, as between the atoms. Most metals' empty p shells aren't projected on, so their neighbours' counts and shares take in part of that weight.", "The empty d shell of Sr is projected on for the shares, and not for the counts.", "The d shell of Sr is wide enough to take in part of the neighbours' states, so its weight at the Fermi level can be too high.", "These states are calculated without spin–orbit coupling, which would split Au 5d and Sn 5p.", "The remaining notes are on the crystal's structure and ground state.", "r²SCAN puts grey tin, the reference for Sn, about 0.1 eV per atom too far below white tin, the metal (against the real difference in Mehl et al., arXiv:2010.07168). So a metal's formation energy can be about 0.1 eV too high for each Sn atom, as our fit to measured intermetallics also finds, with a wide scatter. That changes its energy above the hull only where elemental Sn is a competing phase."], "values": {"filled_shells": {"Au 5d": {"electrons_per_atom": 9.7, "centre_eV": -5.05, "lower_mark_eV": -6.0, "upper_mark_eV": -3.7}, "Ga 4s": {"electrons_per_atom": 1.3, "centre_eV": -6.36, "lower_mark_eV": -9.9, "upper_mark_eV": -1.7}, "Ga 4p": {"electrons_per_atom": 2.2, "centre_eV": -3.86, "lower_mark_eV": -8.7, "upper_mark_eV": -1.0}, "Sn 5s": {"electrons_per_atom": 1.5, "centre_eV": -7.5, "lower_mark_eV": -10.0, "upper_mark_eV": -2.3}, "Sn 5p": {"electrons_per_atom": 3.1, "centre_eV": -3.13, "lower_mark_eV": -6.8, "upper_mark_eV": -0.6}}, "states_at_the_fermi_level_per_eV_per_atom": 0.32, "mean_states_per_eV_per_atom_in_ranges_from_the_fermi_level": {"−1.5 to 0 eV": 0.41, "−0.3 to 0 eV": 0.35, "0 to 0.3 eV": 0.33, "0 to 1.5 eV": 0.27}, "shares_at_the_fermi_level_percent": {"Sn 5p": 51, "Sr 4d": 14, "Au 5d": 8, "Sn 5s": 7, "Ga 4p": 5, "Ga 4s": 3, "the rest": 12}, "states_at_the_fermi_level_per_eV_per_atom_of_its_element": {"Sr 4d": 0.23, "Au 5d": 0.089, "Ga 4s": 0.088, "Ga 4p": 0.16, "Sn 5s": 0.054, "Sn 5p": 0.4}}, "structure": {"cell": {"a": 4.64, "c": 11.667}, "sites": [["Sr", "2g", 0, 0.5, 0.2453], ["Au", "1a", 0, 0, 0], ["Au", "2g", 0, 0.5, 0.6392], ["Ga", "1b", 0.5, 0.5, 0], ["Sn", "1c", 0.5, 0.5, 0.5], ["Sn", "1d", 0, 0, 0.5], ["Sn", "2g", 0, 0.5, 0.8684]], "relaxed_in": "r²SCAN", "starting_structure": "a calculated one from the Alexandria database"}, "ground_state": {"method": "r²SCAN", "program": "our DFT code", "energy_above_hull_meV_per_atom": 7, "magnetic_order": "none"}, "notes_on_the_results": {"notes": ["Within 1.5 eV of the Fermi level the density of states, per eV and atom and averaged over about 0.1 eV, is highest (0.53) at −1.40 eV. Within 1.5 eV of the Fermi level it is lowest (0.19) at +0.65 eV."]}, "run_times": {"this_property": ["Our DFT code, r²SCAN single point with density of states, 2 runs (10 atoms, 192 k-points, 1,176-point k-mesh for the density of states): 40 to 41 s each on 16 vCPUs (AMD EPYC).", "Of these, the runs added for the analysis of the shells (methods run: r²SCAN) used 11 vCPU-minutes.", "Of these, the runs added for the analysis of the Fermi level (methods run: r²SCAN) used 11 vCPU-minutes.", "A calculation may also rest on runs that weren't added for it."]}}